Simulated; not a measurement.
{"formula": "Zn4Te3Se", "space_group": "P-43m", "property": "point defect", "of": {"defect": "F on Se's site"}, "method": {"name": "DD-RSH-CAM supercell at one k-point, with the atoms held where r²SCAN+rVV10 left them after a search in PBEsol, and corrected for its size", "program": "VASP 6.6.1, with our DFT code for the band gap and the permittivities, and pydefect 0.10.1 for the correction", "known_error": "Seventeen donors' levels were 0.19 eV from measured ones on average, but the six deeper than 0.1 eV were 0.4 off and the worst 1.7."}, "notes": ["Charges from +1 to −1 were calculated, in a supercell of 48 atoms whose images lie 10.3 Å apart. There, at one mean-value k-point, away from Γ, VASP relaxed nine defect structures with PBEsol, and then, with r²SCAN+rVV10, the best at each charge that the defect held. A relaxation stops, often at its first step in the second functional, once it is predicted to gain under 4 meV more in the first or 8 meV in the second, and that gain is counted. One that runs out of steps may have up to 50 meV left. The size correction (after Kumagai and Oba) uses a static permittivity of 10.2.", "Only the nearest neighbours are listed, so longer bonds may be left out.", "The remaining notes are on the crystal's structure and ground state.", "The gap in r²SCAN+rVV10 is typically 20 to 30% too narrow, by our tests.", "With spin–orbit coupling a gap in r²SCAN+rVV10 is usually too narrow, so it needn't be nearer the real one than the gap without."], "values": {"host_band_gap_eV": 2.53, "stable_charges": [1, -1], "transition_levels": [{"charges": "+1/-1", "above_valence_band_eV": 1.67, "below_conduction_band_eV": 0.86}]}, "structure": {"cell": {"a": 5.974}, "sites": [["Zn", "4e", 0.2406, 0.2406, 0.2406], ["Te", "3c", 0, 0.5, 0.5], ["Se", "1a", 0, 0, 0]], "relaxed_in": "r²SCAN+rVV10", "starting_structure": "an ordered model of a disordered alloy, made by putting other elements into a structure from the Materials Project or the Crystallography Open Database and relaxing it with the learned potential PET-OMat"}, "ground_state": {"method": "r²SCAN+rVV10", "program": "our DFT code", "energy_above_hull_meV_per_atom": 18, "magnetic_order": "none"}, "notes_on_the_results": {"notes": ["VASP then ran DD-RSH-CAM on three of the defect's structures and on the perfect cell, with the atoms held. Those are the states that were stable in r²SCAN or might become so, and the hybrid hasn't tested any other charge. The valence-band top is the perfect cell's highest level, moved by r²SCAN's step from its k-point to the true top, and the gap of 2.5 eV is DD-RSH-CAM's by our DFT code. These values leave out spin–orbit coupling, which narrows the ground state's gap by 0.24 eV. DD-RSH-CAM's share of exact exchange falls from 100% at short range to 13% at long range, which is the inverse of the crystal's electronic permittivity, and is half way between at 0.4 Å.", "As the Fermi level rises through the gap, the defect's charge goes from +1 to −1. (+1/−1) lies 1.67 eV above the valence-band top and 0.86 eV below the conduction-band bottom. It takes more than one electron at once (negative U), and there the charge 0 lies 0.48 eV higher.", "Counting from the valence-band top, the study from r²SCAN+rVV10's energies, in HSE06's gap of 2.1 eV, has (+1/−1) at 1.37 eV. That puts (+1/−1) 0.71 eV below HSE06's conduction-band bottom.", "At a charge of +1, it has 2 Zn at 2.00 Å, where Se had 4 Zn at 2.49 Å, and lies 0.8 Å off the site, and 2 Zn atoms have moved 0.7 Å away from the defect's site. At a charge of −1, it has 2 Zn at 2.01 Å, where Se had 4 Zn at 2.49 Å, and lies 1.2 Å off the site, and one Zn atom has moved 1.1 Å towards the defect's site."]}, "run_times": {"this_property": ["Our DFT code, r²SCAN DFPT permittivity and Born charges with their ground state (8 atoms, 5×5×5 k-mesh, 5×5×5 k-mesh for the density and further k-points of its own for the field's response): 55 s on 4 vCPUs (AMD EPYC).", "Our DFT code, RPA@r²SCAN dielectric matrix at one q-point with its ground state (8 atoms, 4 k-points, 890 empty bands, 150 eV screening cutoff): 13 s on 16 vCPUs (AMD EPYC).", "Our DFT code, DD-RSH-CAM single point (8 atoms, 54 k-points): 23 s on 16 vCPUs (AMD EPYC).", "Our DFT code, DD-RSH-CAM's screened stand-in single point with band energies (8 atoms, 54 k-points, bands at 1 k-point): 30 s on 16 vCPUs (AMD EPYC).", "Our DFT code, r²SCAN single point, 2 runs (8 atoms): 5 s (54 k-points) and 8 s (256 k-points) on 4 vCPUs (AMD EPYC 9R45).", "Our DFT code, r²SCAN single point with band energies, 3 runs (8 atoms): from 6 s (5×5×5 k-mesh, bands at 4 k-points) to 14 s (54 k-points, bands at 19 k-points) on 4 vCPUs, summing to 33 s.", "Our DFT code, HSE06 single point with band energies (8 atoms, 54 k-points, bands at 1 k-point): 15 s on 16 vCPUs (AMD EPYC).", "Our DFT code, r²SCAN DFPT Γ-point phonons, permittivity and Born charges with their ground state (8 atoms, 5×5×5 k-mesh, 5×5×5 k-mesh for the density and further k-points of its own for the field's response): 30 s on 16 vCPUs (AMD EPYC).", "pydefect, finite-size charge corrections, 10 runs: 2 to 3 s each on 4 vCPUs (Intel Xeon), summing to 21 s.", "Its runs, timed or not, include those on the perfect crystal, and the semilocal search for the defect's structures."]}}